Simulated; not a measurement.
{"formula": "Pd25Ge9", "space_group": "P-3", "property": "surface energy and work function", "of": {"face": "(1 0 -1 1)", "terminations": ["2 Pd (out of 3 Pd), with Pd at 0.42 Å beneath it as cut", "Pd (out of 3 Pd), with Pd at 0.42 Å beneath it as cut"]}, "method": {"name": "r²SCAN on a slab", "program": "dft", "known_error": "In our r²SCAN tests, work functions were 0.2 eV too low on average and up to 0.7 (37 faces of 16 crystals), and five elements' mean surface energies within 21% of measurement; compounds' are untested."}, "notes": ["The surface stress is rough: in our test on one face of a metal, it went from 0.8 to 1.9 N/m with the mesh and the thickness.", "The cut shares one plane's atoms unevenly between the two sides, and a face that ends in a whole plane can have very different values.", "The cut breaks 29.3 Pd–Pd (2.67 to 2.97 Å) and 19.6 Pd–Ge (2.45 to 3.11 Å) bonds per nm², for the two new faces together.", "The slab's two sides differ, so its energy and stress are their means, and any pair of numbers is in the order of the terminations.", "The slab is bare and stoichiometric. A learned potential (PET-OMat) chose its cut and starting positions, from which r²SCAN relaxed it, with its middle held. A reconstruction may have been missed, and no other thickness was tried."], "values": {"mean_surface_energy_J_per_m2": 1.46, "work_function_eV": [4.61, 4.63], "mean_tensile_surface_stress_averaged_over_directions_N_per_m": 1.8, "outer_atoms_move_out_from_slab_middle_A": [{"Pd": {"least": -0.19, "greatest": -0.02}}, {"Pd": -0.19}]}, "structure": {"cell": {"a": 7.418, "c": 10.612}, "sites": [["Pd", "1a", 0, 0, 0], ["Pd", "2c", 0, 0, 0.2511], ["Pd", "2d", "1/3", "2/3", 0.1061], ["Pd", "2d", "1/3", "2/3", 0.7445], ["Pd", "6g", 0.072, 0.3434, 0.5812], ["Pd", "6g", 0.0704, 0.6924, 0.9307], ["Pd", "6g", 0.0932, 0.4195, 0.3147], ["Ge", "1b", 0, 0, 0.5], ["Ge", "2d", "1/3", "2/3", 0.4812], ["Ge", "6g", 0.0081, 0.665, 0.1777]], "relaxed_in": "r²SCAN", "starting_structure": "a calculated one from the Materials Project", "slab": {"atoms": 68, "thickness_A": 11.0, "surface_cell": {"a": 7.42, "b": 12.95, "gamma": 73.4}}}, "ground_state": {"method": "r²SCAN", "program": "dft", "energy_above_hull_meV_per_atom": 15, "magnetic_order": "none"}, "notes_on_the_results": {"notes": ["Another cut of this face gives 1.45 J/m², as the mean of its two sides."]}, "run_times": {"this_property": ["The learned potential PET-OMat, first guess at the structure, which DFT may not use (34 atoms): 11 s on 4 vCPUs (Intel Xeon).", "The learned potential PET-OMat, screening and relaxations of candidate slabs, 3 runs (at most 112 atoms): from 59 s (1 face) to 7.6 min (9 faces) on 16 vCPUs, summing to 11 min.", "r²SCAN relaxation in a fixed cell, 7 runs (cell with vacuum): from 34 s (34 atoms, 25 k-points, 5 steps) to 6.9 min (68 atoms, 20 k-points, 5 steps) on 16 vCPUs, summing to 22 min.", "r²SCAN single point, 11 runs: from 44 s (34 atoms, 64 k-points, cell with vacuum) to 9.0 min (68 atoms, 280 k-points) on 16 vCPUs, summing to 43 min.", "Together these used 20 vCPU-hours.", "These runs were for 7 cuts of its faces together."]}}